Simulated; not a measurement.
{"formula": "RbHSO4", "space_group": "P2_1/c", "property": "spin–orbit splittings at the band edges", "method": {"name": "r²SCAN with spin–orbit coupling", "program": "dft", "known_error": "In our tests on 11 semiconductors with no atom heavier than tellurium, r²SCAN's split-off energies were typically 5% under the measured ones (in Carrier and Wei, arXiv:cond-mat/0403409), while its gaps are usually too narrow, and its spin splittings have had only one test against measurement (Sakano et al., arXiv:1205.3005)."}, "notes": ["The bands, and so the gap, were made self-consistent with spin–orbit coupling, with no atom moved.", "The crystal has an inversion, which with time reversal keeps every level twofold, so no band's spins are split.", "Coordinates of k are in the reciprocal axes of the conventional cell.", "The remaining notes are on the crystal's structure and ground state.", "The gap in r²SCAN is typically 20 to 30% too narrow, by our tests."], "structure": {"cell": {"a": 14.223, "b": 4.617, "c": 14.695, "beta": 119.87}, "sites": [["Rb", "4e", 0.1224, 0.1218, 0.4174], ["Rb", "4e", 0.3767, 0.7065, 0.3375], ["H", "4e", 0.1374, 0.7054, 0.6136], ["H", "4e", 0.3766, 0.206, 0.1415], ["S", "4e", 0.126, 0.2055, 0.1748], ["S", "4e", 0.3717, 0.7285, 0.5798], ["O", "4e", 0.0337, 0.0892, 0.18], ["O", "4e", 0.1006, 0.0188, 0.6185], ["O", "4e", 0.1487, 0.002, 0.1014], ["O", "4e", 0.2248, 0.2131, 0.2766], ["O", "4e", 0.2853, 0.6036, 0.4835], ["O", "4e", 0.3332, 0.5337, 0.1196], ["O", "4e", 0.4112, 0.4883, 0.6685], ["O", "4e", 0.4673, 0.6925, 0.0733]], "relaxed_in": "r²SCAN", "starting_structure": "a measured one from the Crystallography Open Database"}, "values": {"r²SCAN_gap_without_the_coupling_eV": 6.24, "r²SCAN_gap_with_the_coupling_eV": 6.24, "valence_top_at": "zone-boundary point k = (0.5, 0, 0)", "conduction_bottom_at": "Γ", "valence_spin_splitting_meV": 0, "valence_spin_splitting_coefficient_α_eV_Å": 0, "conduction_spin_splitting_meV": 0, "conduction_spin_splitting_coefficient_α_eV_Å": 0}, "ground_state": {"method": "r²SCAN", "program": "dft", "energy_above_hull_meV_per_atom": 0, "magnetic_order": "none"}, "notes_on_the_results": {"notes": ["Without the coupling, neither edge is a threefold level that lies clear of the other bands, so no split-off energy is given."]}, "run_times": {"this_property": ["r²SCAN+SOC single point with band energies (56 atoms, 15 k-points, with a search for the band edges over many further k-points): 39 s on 16 vCPUs (AMD EPYC)."]}}